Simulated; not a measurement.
{"formula": "RhPSe", "space_group": "P2_13", "property": "point defect", "of": {"defect": "Se vacancy"}, "method": {"name": "HSE06 supercell at one k-point, with the atoms held where r²SCAN left them after a search in PBEsol, and corrected for its size", "program": "VASP 6.6.1, with our DFT code for the band gap and the permittivities, and pydefect 0.10.1 for the correction", "known_error": "Seven anion vacancies' levels were 0.5 eV from measured ones on average."}, "notes": ["This method has missed carriers that trap themselves on low-spin Co in its oxides, so it may miss one on Rh here, and a level near a band edge may in truth be deeper.", "The remaining notes are on the crystal's structure and ground state.", "A real form can lie above another if it is made at high pressure or temperature. DFT can also misrank two forms, as r²SCAN puts rutile above anatase, and hcp Co above bcc.", "The gap in r²SCAN is typically 20 to 30% too narrow, by our tests."], "caution": "Some of these results are doubtful; see the notes after them.", "structure": {"cell": {"a": 5.826}, "sites": [["Rh", "4a", 0.0138, 0.0138, 0.0138], ["P", "4a", 0.6135, 0.6135, 0.6135], ["Se", "4a", 0.3847, 0.3847, 0.3847]], "relaxed_in": "r²SCAN", "starting_structure": "a calculated one from the Materials Project"}, "values": {"host_band_gap_eV": 1.85}, "ground_state": {"method": "r²SCAN", "program": "our DFT code", "energy_above_hull_meV_per_atom": 20, "magnetic_order": "none"}, "notes_on_the_results": {"notes": ["Charges from +2 to −2 were calculated, in a supercell of 48 atoms whose images lie 10.1 Å apart. There, at one mean-value k-point, away from Γ, VASP relaxed 14 defect structures with PBEsol, and then, with r²SCAN, the best at each charge that the defect held. A relaxation stops, often at its first step in the second functional, once it is predicted to gain under 4 meV more in the first or 8 meV in the second, and that gain is counted. One that runs out of steps may have up to 50 meV left. The size correction (after Kumagai and Oba) uses a static permittivity of 20.", "VASP then ran HSE06 on four of the defect's structures and on the perfect cell, with the atoms held. Those are the states that were stable in r²SCAN or might become so, and the hybrid hasn't tested any other charge. The valence-band top is the perfect cell's highest level, moved by r²SCAN's step from its k-point to the true top, and the gap of 1.8 eV is HSE06's by our DFT code.", "A carrier is widely spread in the hybrid. In so small a cell its exchange with itself and the size correction then make its level too deep, so that isn't settled.", "As the Fermi level rises through the gap, the defect's charge seems to go from +2 to +1, then 0, then −1. (+2/+1) lies 0.56 eV above the valence-band top and 1.29 eV below the conduction-band bottom. (+1/0) lies 0.76 eV above the valence-band top and 1.09 eV below the conduction-band bottom. (0/−1) isn't settled, and came out 1.36 eV above the valence-band top and 0.49 eV below the conduction-band bottom.", "Counting from the valence-band top, the study from r²SCAN's energies, in the same gap, has (+2/+1) at 0.58 eV; (+1/0) at 0.75 eV; (0/−1) at 1.49 eV.", "At a charge of 0, its nearest P (at first 2.31 Å away) moves about 0.35 Å inwards, and its 3 nearest Rh (at first 2.51 Å away) move by under 0.05 Å on average. At a charge of −1, with one unpaired electron and 34% of the atoms' spin on one Rh, its nearest P (at first 2.31 Å away) moves about 0.3 Å inwards, and its 3 nearest Rh (at first 2.51 Å away) move by under 0.05 Å on average. At a charge of +1, with one unpaired electron and 40% of the atoms' spin on one P, its nearest P (at first 2.31 Å away) moves about 0.05 Å inwards, and its 3 nearest Rh (at first 2.51 Å away) move about 0.05 Å outwards. At a charge of +2, its nearest P (at first 2.31 Å away) moves about 0.15 Å outwards, and its 3 nearest Rh (at first 2.51 Å away) move about 0.1 Å outwards.", "At a charge of −1 a carrier has a wide orbital, which in so small a cell gains up to 0.17 eV too much by exchange with itself, so it may be bound that much less.", "The charge +1 is stable by only 0.10 eV, which is within this method's error, so it may not be stable at all.", "The remaining notes are on the crystal's structure and ground state.", "The crystal lies 20 meV per atom above another structure of this formula, one from Alexandria in space group Pca2_1."]}, "run_times": {"this_property": ["Our DFT code, r²SCAN single point (12 atoms, 54 k-points): 7 s on 4 vCPUs (AMD EPYC).", "Our DFT code, HSE06 single point with band energies (12 atoms, 5×5×5 k-mesh, bands at 3 k-points): 1.7 min on 16 vCPUs (AMD EPYC).", "Our DFT code, r²SCAN single point with band energies (12 atoms, 5×5×5 k-mesh, bands at 4 k-points): 11 s on 4 vCPUs (AMD EPYC).", "Our DFT code, r²SCAN DFPT Γ-point phonons, permittivity and Born charges with their ground state (12 atoms, 5×5×5 k-mesh, further k-points of its own for the field's response): 39 s on 16 vCPUs (AMD EPYC).", "pydefect, finite-size charge corrections, 18 runs: 1 to 3 s each on 4 vCPUs (AMD EPYC), summing to 37 s.", "Its runs, timed or not, include those on the perfect crystal, and the semilocal search for the defect's structures."]}}